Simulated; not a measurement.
{"formula": "Ti2CoAg", "space_group": "P4/mmm", "property": "magnetocrystalline anisotropy and orbital moments", "method": {"name": "r²SCAN with spin–orbit coupling, in the projected form, by second variation, summed by tetrahedra", "program": "dft", "known_error": "On 20 ferromagnetic metals in our tests, given their measured structures and orders, it had the measured easy direction for 16 and the anisotropy constant within a factor of two for 10, but another order can reverse its sign. r²SCAN has no unique form for spins that can tilt. On 60 random magnets with small cells, in the DFT code but with smearing, older PAW data and coarser k-meshes, the spin–orbit part in its multicollinear form, which we trust less, differed from the projected form's by a median of 21%, and had the other sign for 6. In the projected form, second variation came within 10% of self-consistent runs for 56 of the 58 of those that had both."}, "notes": ["The anisotropy is for 0 K, and includes the dipolar energy. We haven't tested the orbital moments against measurements.", "The remaining notes are on the crystal's structure and ground state.", "r²SCAN puts the magnetic metals Cr, Fe and Co too low in energy beside many of their compounds, so one that has been made can seem unstable, most of all where that element is among its competing phases.", "r²SCAN can give a metal moments that are too large, or that the real one lacks, and can choose the wrong order."], "values": {"anisotropy_constant_MJ_per_m3": -0.17, "anisotropy_energy_meV_per_magnetic_atom": -0.063, "easy_plane_at_right_angles_to": "c", "direction_is_clear_of_the_k_point_error": true, "field_that_turns_it_out_of_the_plane_T": 1.1, "spin_magnetisation_T": 0.39, "orbital_moments_μB": {"spins along c": {"Co": 0.041, "Ag": 0.001}, "spins along a": {"Co": 0.038, "Ag": -0.003}}}, "structure": {"cell": {"a": 2.904, "c": 7.222}, "sites": [["Ti", "2g", 0, 0, 0.2132], ["Co", "1c", 0.5, 0.5, 0], ["Ag", "1d", 0.5, 0.5, 0.5]], "relaxed_in": "r²SCAN", "starting_structure": "a calculated one from the Alexandria database"}, "ground_state": {"method": "r²SCAN", "program": "dft", "energy_above_hull_meV_per_atom": 117, "magnetic_order": "ferromagnetic"}, "notes_on_the_results": {"notes": ["Spin–orbit coupling is added to the collinear state by second variation. In r²SCAN the spin moments within atomic spheres are Ti 0.28, Co 1.33, Ag 0.03 μB.", "The spins lie in the plane at right angles to c. Along c they cost 0.063 meV per magnetic atom more, so K = −0.167 MJ/m³, to within about 0.041 from the k-points and how they are summed.", "In meV per magnetic atom, the energy along a less that along c is made of −0.049 from spin–orbit coupling in second variation with smearing, −0.004 from removing the smearing and −0.011 from the dipolar fields between the atoms (without a sample's shape). Half the change in each element's spin–orbit energy is Ti +0.039, Co +0.027, Ag −0.112. That splits what two elements cause together equally between them, and would add up to the first part if second order were exact.", "Orbital moments are means over a site's atoms, projected on orthogonalised (Löwdin) atomic orbitals, in second variation, and positive where parallel to the atom's spin.", "As a magnet it has no easy axis, and so no magnetic hardness.", "The dipolar part is summed over the spin density of the run without spin–orbit coupling. It leaves out each atom's field on itself, taking an atom to be all the points that lie nearest to it.", "In its projected form, r²SCAN sees the spin density only along the direction that is being tested, so a tilt of the spins away from that direction has no exchange field.", "The finest k-mesh has 6,760 points. The directions' energies are summed on it by tetrahedra, which have no smearing but converge more slowly with the k-mesh. The density, the spin and orbital moments and the elements' shares have a Gaussian smearing of 0.1 eV. The PAW data and the cutoff, of 561 eV, are the defaults of the DFT code."]}, "run_times": {"this_property": ["r²SCAN single point (4 atoms, 845 k-points, spin-polarised): 16 s on 4 vCPUs (Intel Xeon).", "NumPy and SciPy, dipolar sum over the spin density: 2 s on 4 vCPUs (Intel Xeon).", "r²SCAN single point with force-theorem magnetic anisotropy, continued from the converged state (4 atoms, 845 k-points, 6,760-point k-mesh for the non-self-consistent bands, spin-polarised): 2.0 min on 4 vCPUs (Intel Xeon).", "Together these used 9.2 vCPU-minutes."]}}